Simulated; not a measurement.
{"formula": "Na2Sn(OH)6", "space_group": "R-3", "property": "dielectric response", "method": {"name": "r²SCAN perturbation theory for the field, and r²SCAN+rVV10 finite displacements for the vibrations, at 0 K", "program": "dft", "known_error": "In our tests against measurements, in r²SCAN, electronic permittivities of main-group and closed-shell compounds were typically 4% too high (65 crystals), but no tested crystal was molecular or hydrogen-bonded."}, "notes": ["Harmonic stretches of bonds to H lie several per cent above the real ones.", "The indices and the reflectance, at normal incidence, hold well below the gap and above the vibrations, and the polarisability is by Clausius and Mossotti's relation. A single permittivity is a mean over directions, and the single index and the reflectance follow from the mean electronic permittivity. The principal indices are listed lowest first, and the birefringence is their spread.", "Tensors have x along a and y in the plane of a and b, and a Born tensor is that of the atom at its site's listed position, with a row for each direction of the field.", "The listed frequencies are harmonic, at Γ and transverse, with each degenerate set given once, and a negative one is imaginary. Stability away from Γ wasn't calculated.", "The values leave out spin–orbit coupling.", "The remaining notes are on the crystal's structure and ground state.", "A real form can lie above another if it is made at high pressure or temperature. DFT can also misrank two forms, as r²SCAN puts rutile above anatase, and hcp Co above bcc.", "The gap in r²SCAN+rVV10 is typically 20 to 30% too narrow, by our tests."], "values": {"static_permittivity": null, "electronic_permittivity": 2.55, "ionic_permittivity": null, "refractive_index": 1.6, "principal_refractive_indices": [1.591, 1.597, 1.597], "birefringence": 0.006, "reflectance_below_the_gap": 0.053, "electronic_polarisability_Å3_per_formula_unit": 11.3, "static_permittivity_tensor": null, "electronic_permittivity_tensor": [[2.55, 0, 0], [0, 2.55, 0], [0, 0, 2.53]], "born_charges_e": [{"site": "Na", "mean": 1.06, "tensor": [[1.1, 0, 0], [0, 1.1, 0], [0, 0, 0.98]]}, {"site": "Sn", "mean": 3.67, "tensor": [[3.49, -0.03, 0], [0.03, 3.49, 0], [0, 0, 4.04]]}, {"site": "O", "mean": -1.37, "tensor": [[-1.3, 0.18, 0.22], [0.17, -1.41, -0.3], [0.18, -0.21, -1.39]]}, {"site": "H", "mean": 0.4, "tensor": [[0.52, 0.06, -0.04], [0.06, 0.3, 0.08], [0.01, -0.02, 0.39]]}], "infrared_active_frequencies_cm-1": [-63, 65, 168, 218, 281, 296, 301, 320, 495, 496, 927, 1054, 3727, 3751], "permittivity_that_each_adds": null, "other_optical_frequencies_cm-1": [124, 201, 225, 238, 319, 349, 419, 524, 542, 652, 935, 980, 3721, 3729], "highest_polar_longitudinal_frequency_cm-1": 3773}, "measured": ["Measured: refractive index 1.582 (hexagonal, single crystal, at 589 nm, along c).", "Measured: refractive index 1.568 (at 589 nm, middle principal value)."], "structure": {"cell": {"a": 5.875, "c": 13.922}, "sites": [["Na", "6c", 0, 0, 0.333], ["Sn", "3a", 0, 0, 0], ["O", "18f", 0.0017, 0.296, 0.0813], ["H", "18f", 0.039, 0.2787, 0.1476]], "relaxed_in": "r²SCAN+rVV10", "starting_structure": "a measured one from the Crystallography Open Database"}, "ground_state": {"method": "r²SCAN+rVV10", "program": "dft", "energy_above_hull_meV_per_atom": 8, "magnetic_order": "none"}, "notes_on_the_results": {"notes": ["The static permittivity is too unsure to count as a result. A vibration at Γ is imaginary, at 63i cm⁻¹, so in r²SCAN+rVV10 the crystal would distort, unless zero-point motion or heat holds it. The ions' response holds only at a minimum. Moving the atoms along the vibration at 63i cm⁻¹ would lower the space group to R3. From the electrons and the real vibrations alone, the static permittivity would be 80.3 in the plane of a and b and 4.38 along c, with a mean of 55.0. That leaves out a polar vibration that came out imaginary or at zero, so a real crystal's value may be far higher for a field along that vibration's dipole.", "The lowest optical vibration's kinetic energy is 46% H, 29% O and 18% Na, and the highest one's 94% H.", "The structure's symmetry forbids piezoelectricity.", "The remaining notes are on the crystal's structure and ground state.", "The crystal lies 8 meV per atom above another structure of this formula, one from OQMD in space group P-3."]}, "run_times": {"this_property": ["r²SCAN+rVV10 finite-difference Γ-point phonons with their ground state (15 atoms, 4×4×4 k-mesh): 40 s on 16 vCPUs (AMD EPYC).", "r²SCAN DFPT permittivity and Born charges with their ground state (15 atoms, 4×4×4 k-mesh, further k-points of its own for the field's response): 9 s on 16 vCPUs (AMD EPYC).", "Together these used 13 vCPU-minutes."]}}